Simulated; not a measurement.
{"series": "Loss of a proton from Ti(IV) with n × glycinate, at a net charge of 0", "what_changes": "the number of ligands, n", "about": "These values are gathered from the members' own records, and the series may have further members that aren't given here. A pair of members is compared in the methods that have both. The methods disagree on it if two put it in opposite orders, each by more than any stated margin, and it's otherwise too close to tell if one is within that margin. Signs are counted likewise. A percentage is null where the mean size is within the margin. Agreement between methods doesn't show that they're right.", "quantities": [{"quantity": "pKa, with 12 outer waters", "methods_and_checks": ["Single points in def2-TZVPD and SMD water, with any CCSD(T) in a local approximation (DLPNO) and near its basis limit, on B3LYP-D4's structures and vibrations of the lowest forms that a learned potential proposed, at 25 °C. Any CCSD(T) has ωB97M-V's outer waters. All methods share their arrangements, which scatter by about 6 kJ/mol a solute, so small differences between members may be chance. Against 183 pKa values of complexes and oxoacids that were measured, or follow from measured constants, ωB97M-V's values with 12 outer waters were 1.6 powers of ten off on average (26% of their mean size), with a mean error of −0.3. The other methods' average misses were: PBE0-D3(BJ) 2.2, r²SCAN-D4 2.6, CCSD(T) 2.1 (on 81). Between like-charged cases that differ only in the ion or the ligand, the 1548 changes were off by 55% of their measured mean size, and 90% of the 1221 of a power of ten or more had the right sign. Within one oxidation state, the 563 changes were off by 80% of their measured mean size, and 85% of the 362 of a power of ten or more had the right sign. The check of ωB97M-V, whose marks were 2 powers of ten, 50% and 85%, was missed. ", "The local approximation can err more for a metal's oxo ions than for other species. On seven such reactions it was within 0.04 eV of canonical CCSD(T) for four, and off by 1.0, 2.2 and 2.3 powers of ten for the rest, the last being for HMnO₄'s pKa with no outer waters, which it puts at −2.0 against the canonical −4.3 (about 50% off)."], "members": [{"member": "n = 1", "note": "[Ti(C₂H₄NO₂)(OH)₃(H₂O)] ⇌ [TiO(C₂H₄NO₂)(OH)₂(H₂O)]⁻ + H⁺.", "ωB97M-V": 7.6, "PBE0-D3(BJ)": 7.0, "r²SCAN-D4": 6.6}, {"member": "n = 2", "note": "[Ti(C₂H₄NO₂)₂(OH)₂] ⇌ [TiO(C₂H₄NO₂)₂(OH)]⁻ + H⁺.", "ωB97M-V": 3.9, "r²SCAN-D4": 3.0}]}, {"quantity": "pKa, with no outer waters", "methods_and_checks": ["Single points in def2-TZVPD and SMD water, with any CCSD(T) in a local approximation (DLPNO) and near its basis limit, on B3LYP-D4's structures and vibrations of the lowest forms that a learned potential proposed, at 25 °C. Each species' form was chosen by ωB97M-V, allowing for outer waters, and so needn't be its lowest without them, or in another method. Against 184 pKa values of complexes and oxoacids that were measured, or follow from measured constants, ωB97M-V's values with no outer waters were 3.7 powers of ten off on average (61% of their mean size), with a mean error of −1.6. The other methods' average misses were: PBE0-D3(BJ) 3.7, r²SCAN-D4 3.6, LC-ωPBE-D3(BJ) 3.8, CCSD(T) 4.3 (on 98). Between like-charged cases that differ only in the ion or the ligand, the 1583 changes were off by 91% of their measured mean size, and 87% of the 1256 of a power of ten or more had the right sign. Within one oxidation state, the 564 changes were off by 118% of their measured mean size, and 85% of the 363 of a power of ten or more had the right sign. The check of ωB97M-V, whose marks were 2 powers of ten, 50% and 85%, was missed. ", "The local approximation can err more for a metal's oxo ions than for other species. On seven such reactions it was within 0.04 eV of canonical CCSD(T) for four, and off by 1.0, 2.2 and 2.3 powers of ten for the rest, the last being for HMnO₄'s pKa with no outer waters, which it puts at −2.0 against the canonical −4.3 (about 50% off)."], "members": [{"member": "n = 1", "note": "[Ti(C₂H₄NO₂)(OH)₃(H₂O)] ⇌ [TiO(C₂H₄NO₂)(OH)₂(H₂O)]⁻ + H⁺.", "ωB97M-V": 6.9, "PBE0-D3(BJ)": 10.1, "r²SCAN-D4": 9.3, "LC-ωPBE-D3(BJ)": 9.2}, {"member": "n = 2", "note": "[Ti(C₂H₄NO₂)₂(OH)₂] ⇌ [TiO(C₂H₄NO₂)₂(OH)]⁻ + H⁺.", "ωB97M-V": 5.4, "PBE0-D3(BJ)": 9.1, "r²SCAN-D4": 8.3, "LC-ωPBE-D3(BJ)": 8.0}]}]}